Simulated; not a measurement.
{"film": "amorphous In–Ga–Zn oxide (In:Ga:Zn = 1:2:1)", "defect": "none", "method": "Plane-wave PAW DFT in VASP 6.6.1, with the potentials In_d, Ga_d_GW, Zn, O and H, at 450 eV, in a periodic amorphous cell of about 72 metal atoms, made self-consistent at the one k-point (¼, ¼, ¼). Each run begins with a rough one in PBEsol, which in a charged cell gives a BRMIX warning, as it starts from neutral atoms. Every run is a single point at a structure that r²SCAN relaxed in our DFT code, in a cell that a learned potential had quenched. r²SCAN and LAK are meta-GGAs, and HSE06 is a screened hybrid. A quadrupole coupling, as NMR sees it, is C_Q = eQV_zz/h, where V_zz is the largest principal value in size of the electric field gradient at the nucleus, with the atoms at rest and no spin. η is that tensor's asymmetry, from 0 to 1, and near 1 the sign of C_Q means little. Q is 2.85783 for ²H, −25.58 for ¹⁷O, 772 for ¹¹⁵In, 107 for ⁷¹Ga and 122 for ⁶⁷Zn, in mb (Pyykkö, Mol. Phys. 116, 1328, 2018), the last good to 8%. The cores are frozen, so their polarisation is left out. Semicore r²SCAN frees the s and p shells under the metals' d shells, with their _sv_GW potentials at 520 eV. In, Ga and Zn count as bonded to O within 2.65, 2.35 and 2.5 Å, and to H within 2.45, 2.2 and 2.25, and H to O within 1.3.", "film's_making": "The film is modelled by 8 cubic, periodic and stoichiometric cells of 171 atoms, with no surface and no hydrogen of their own. A learned potential cooled each from a melt, at 10 K/ps from 1,900 to 700 K, at no pressure. r²SCAN relaxed the cells to zero pressure, though a cube keeps a shear stress of about 1 GPa, and aged them: it put a vacancy (neutral, and +2) or a proton at each O, or a hydride beside each metal atom, relaxed, undid that and relaxed again, and kept any form that was over 0.04 eV lower with no O–O or metal–metal bond. A wider search can still find lower ones. A sputtered or ALD film isn't made so, and its structure may differ.", "known_errors": "Against PySCF's r²SCAN with all electrons in 11 small molecules, the gradients at In, Ga and Zn were on average 10 to 12% too small with the usual potentials, and 2 to 4% with semicore ones, which free the next s and p shells. With either they were about 4% too small at O, and 3% too large at H. In four cells of amorphous InGaZnO₄, semicore potentials raised In's by 10%, Ga's by 9% and Zn's by 4%. No value here is corrected for that. In five defects' cells with the usual potentials, a cutoff of 600 eV or four k-points moved an element's in r²SCAN by under 1% on average. No larger cell was tried, and no second code has repeated a film.", "lab_check": "Against seven measured couplings of Zn, Ga and O in crystalline oxides and hydroxides, r²SCAN's median miss was 20%, which misses our bar of 15%, LAK's 20% and HSE06's 18%. r²SCAN's were 20 to 26% too small at three Ga, 43% at the one Zn, and up to 17% too large at three O. With semicore potentials, which we tried afterwards, its median miss was 18%. We found none at In or H, or in a film.", "series": "Quadrupole couplings: perfect cells of amorphous In–Ga–Zn oxide (In:Ga:Zn = 1:2:1)", "cell": {"name": "cell 1", "atoms": "In18 Ga36 Zn18 O99", "side_Å": 12.86, "film's_density_g/cm³": 5.66}, "¹¹⁵In": {"columns": "the atom (and its neighbours), its shortest and longest bonds in Å, C_Q in MHz in r²SCAN, LAK, HSE06 and semicore r²SCAN, and η in r²SCAN", "rows": ["0 (6 O) 2.08 2.37 227 225 241 254 0.48", "1 (5 O) 2.07 2.22 156 154 166 168 0.65", "2 (6 O) 2.11 2.30 -90 -88 -96 -99 0.76", "3 (6 O) 2.11 2.35 207 204 217 228 0.39", "4 (5 O) 2.06 2.23 -208 -206 -220 -228 0.66", "5 (5 O) 2.08 2.28 224 222 237 241 0.54", "6 (5 O) 2.05 2.48 207 206 217 209 0.55", "7 (6 O) 2.09 2.24 64 65 66 66 0.74", "8 (5 O) 2.06 2.44 -302 -300 -319 -324 0.25", "9 (5 O) 2.09 2.30 -215 -213 -229 -234 0.42", "10 (6 O) 2.11 2.27 159 157 167 167 0.99", "11 (5 O) 2.08 2.27 -164 -161 -172 -182 0.43", "12 (5 O) 2.04 2.24 -372 -369 -396 -398 0.42", "13 (6 O) 2.05 2.26 -206 -205 -215 -206 0.64", "14 (6 O) 2.06 2.61 228 227 238 248 0.89", "15 (5 O) 2.05 2.15 75 74 78 81 0.65", "16 (5 O) 2.10 2.20 234 231 246 269 0.67", "17 (6 O) 2.07 2.33 163 161 173 177 0.91"], "mean_size_of_C_Q_MHz": {"all": {"r²SCAN": 195, "LAK": 193, "HSE06": 205, "semicore r²SCAN": 210}, "the 10 with 5 O": {"r²SCAN": 216, "LAK": 214, "HSE06": 228, "semicore r²SCAN": 233}, "the 8 with 6 O": {"r²SCAN": 168, "LAK": 167, "HSE06": 177, "semicore r²SCAN": 181}}}, "⁷¹Ga": {"columns": "the atom (and its neighbours), its shortest and longest bonds in Å, C_Q in MHz in r²SCAN, LAK, HSE06 and semicore r²SCAN, and η in r²SCAN", "rows": ["18 (4 O) 1.81 1.92 20.6 20.7 21.2 21.9 0.90", "19 (4 O) 1.83 1.85 11.1 11.0 11.4 11.9 0.74", "20 (4 O) 1.81 1.91 29.6 29.5 30.3 32.3 0.70", "21 (4 O) 1.82 1.87 -13.4 -13.4 -14.2 14.8 0.99", "22 (5 O) 1.83 1.99 8.2 8.2 8.3 10.1 0.38", "23 (5 O) 1.90 2.01 14.3 14.6 14.6 15.6 0.51", "24 (5 O) 1.84 2.09 -11.3 -11.5 -11.8 -12.1 0.24", "25 (5 O) 1.87 2.17 6.5 6.5 6.7 6.9 0.57", "26 (5 O) 1.86 2.28 -12.8 -12.8 -13.2 -14.1 0.65", "27 (4 O) 1.81 1.93 16.7 16.7 17.5 18.0 0.64", "28 (4 O) 1.78 1.94 22.6 22.7 23.4 24.2 0.57", "29 (4 O) 1.82 1.91 21.3 21.4 22.0 23.6 0.40", "30 (5 O) 1.82 1.99 -15.4 -15.5 -16.1 -17.0 0.69", "31 (5 O) 1.88 2.12 12.5 12.6 13.0 13.7 0.71", "32 (4 O) 1.84 1.85 10.8 10.8 11.2 11.9 0.65", "33 (4 O) 1.79 1.90 17.8 17.7 18.3 19.3 0.94", "34 (4 O) 1.82 1.94 22.8 22.8 23.7 24.9 0.95", "35 (5 O) 1.84 2.14 15.0 15.3 15.6 15.9 0.58", "36 (4 O) 1.79 1.90 30.8 30.7 31.8 33.6 0.90", "37 (4 O) 1.81 1.89 21.9 22.1 22.7 23.4 0.47", "38 (5 O) 1.87 2.03 8.8 9.0 9.0 8.9 0.56", "39 (6 O) 1.92 2.33 20.1 20.4 20.6 22.0 0.57", "40 (5 O) 1.89 2.12 -17.9 -18.2 -18.7 -20.1 0.41", "41 (4 O) 1.80 1.87 29.6 29.6 30.5 32.3 0.45", "42 (5 O) 1.86 2.09 23.3 23.5 24.1 25.6 0.59", "43 (5 O) 1.82 2.10 -19.0 -19.2 -19.6 -20.2 0.42", "44 (4 O) 1.80 1.86 -10.4 -10.3 -10.6 -11.1 0.80", "45 (5 O) 1.86 2.06 -11.2 -11.2 -11.7 -12.3 0.74", "46 (4 O) 1.83 1.87 8.2 8.2 8.4 9.4 0.87", "47 (4 O) 1.80 1.88 18.6 18.6 19.2 20.5 0.47", "48 (5 O) 1.89 2.02 14.8 14.9 15.2 15.8 0.34", "49 (5 O) 1.91 2.10 22.6 22.7 23.3 25.0 0.39", "50 (5 O) 1.83 2.08 -17.7 -17.9 -18.3 -19.1 0.62", "51 (4 O) 1.84 1.88 12.8 12.7 13.3 14.1 0.07", "52 (5 O) 1.85 2.08 -22.5 -22.8 -23.4 -24.6 0.51", "53 (4 O) 1.82 1.91 21.4 21.6 22.1 23.2 0.65"], "mean_size_of_C_Q_MHz": {"all": {"r²SCAN": 17.1, "LAK": 17.1, "HSE06": 17.6, "semicore r²SCAN": 18.6}, "the 18 with 4 O": {"r²SCAN": 18.9, "LAK": 18.9, "HSE06": 19.5, "semicore r²SCAN": 20.6}, "the 17 with 5 O": {"r²SCAN": 14.9, "LAK": 15.1, "HSE06": 15.4, "semicore r²SCAN": 16.3}}}, "⁶⁷Zn": {"columns": "the atom (and its neighbours), its shortest and longest bonds in Å, C_Q in MHz in r²SCAN, LAK, HSE06 and semicore r²SCAN, and η in r²SCAN", "rows": ["54 (5 O) 1.88 2.48 31.9 32.5 32.1 32.9 0.20", "55 (4 O) 1.90 2.01 17.0 17.3 17.4 17.5 0.69", "56 (5 O) 1.86 2.31 -27.2 -27.5 -28.5 -27.2 0.44", "57 (4 O) 1.90 2.18 28.9 29.5 -29.5 30.0 0.95", "58 (4 O) 1.88 2.09 50.7 51.7 50.9 52.2 0.63", "59 (4 O) 1.91 2.26 34.3 34.9 34.8 34.7 0.28", "60 (4 O) 1.90 2.08 -21.7 -21.9 -22.5 -21.5 0.43", "61 (4 O) 1.93 2.04 33.7 34.4 33.9 35.2 0.25", "62 (5 O) 1.90 2.49 -28.0 -28.4 -29.3 -29.6 0.74", "63 (5 O) 2.01 2.30 -19.2 -19.6 -20.0 -21.0 0.98", "64 (4 O) 1.93 2.35 38.1 38.9 38.5 39.6 0.33", "65 (4 O) 1.92 2.06 19.2 19.5 19.6 19.7 0.93", "66 (4 O) 1.88 2.17 24.9 25.2 25.3 25.4 0.81", "67 (4 O) 1.93 2.01 -15.0 -15.1 -15.6 -16.3 0.40", "68 (5 O) 1.94 2.44 19.7 20.2 20.1 19.9 0.10", "69 (4 O) 1.93 2.06 -20.8 -21.0 -21.7 -20.6 0.39", "70 (5 O) 1.95 2.33 14.7 15.1 15.3 14.9 0.73", "71 (4 O) 1.95 1.98 -6.0 -6.1 -6.2 -7.2 0.61"], "mean_size_of_C_Q_MHz": {"all": {"r²SCAN": 25.1, "LAK": 25.5, "HSE06": 25.6, "semicore r²SCAN": 25.8}, "the 12 with 4 O": {"r²SCAN": 25.9, "LAK": 26.3, "HSE06": 26.3, "semicore r²SCAN": 26.7}, "the 6 with 5 O": {"r²SCAN": 23.5, "LAK": 23.9, "HSE06": 24.2, "semicore r²SCAN": 24.2}}}, "¹⁷O": {"columns": "the atom (and its neighbours), its shortest and longest bonds in Å, C_Q in MHz in r²SCAN, LAK, HSE06 and semicore r²SCAN, and η in r²SCAN", "rows": ["72 (Ga2Zn) 1.87 2.01 4.26 3.99 4.43 4.27 0.82", "73 (In2Ga2) 1.98 2.26 -2.49 -2.37 -2.64 -2.50 0.30", "74 (InGaZn) 1.87 2.20 4.52 4.21 4.74 4.53 0.33", "75 (InGa2) 1.89 2.10 4.83 4.50 5.06 4.84 0.69", "76 (In2Ga) 1.93 2.21 -3.31 -3.12 -3.48 -3.30 0.98", "77 (In2Ga) 1.82 2.16 4.65 4.42 4.81 4.65 0.43", "78 (GaZn3) 1.92 2.05 1.37 1.24 1.47 1.37 0.22", "79 (InGa2) 1.85 2.23 4.82 4.49 5.06 4.84 0.44", "80 (Ga4) 1.93 2.33 3.13 3.01 3.22 3.14 0.65", "81 (InGa2) 1.85 2.23 4.48 4.20 4.67 4.50 0.37", "82 (InGa2) 1.82 2.16 5.85 5.45 6.11 5.87 0.18", "83 (In3Ga) 1.89 2.37 4.71 4.54 4.82 4.71 0.66", "84 (In2GaZn) 1.87 2.48 3.35 3.12 3.55 3.36 0.53", "85 (InGaZn) 1.78 2.08 4.84 4.50 5.01 4.84 0.53", "86 (Ga2Zn) 1.84 1.99 5.17 4.83 5.38 5.18 0.46", "87 (InGaZn) 1.82 2.12 4.60 4.30 4.77 4.60 0.76", "88 (InGa2Zn) 1.85 2.24 -2.25 -2.16 -2.33 -2.27 0.67", "89 (Ga2Zn) 1.84 1.95 4.99 4.60 5.21 4.99 0.57", "90 (InZn3) 1.90 2.23 1.30 1.12 1.42 1.31 0.28", "91 (InGa2) 1.91 2.05 5.78 5.44 5.99 5.79 0.06", "92 (In4) 2.07 2.35 3.00 2.81 3.14 2.99 0.51", "93 (Ga2Zn) 1.91 1.98 3.50 3.29 3.64 3.50 0.18", "94 (InGaZn) 1.79 2.11 6.06 5.62 6.25 6.06 0.18", "95 (InGa2Zn) 2.00 2.10 2.47 2.39 -2.63 2.47 0.99", "96 (Ga3) 1.85 2.03 5.09 4.74 5.26 5.10 0.24", "97 (Ga2Zn) 1.86 2.06 3.70 3.51 3.79 3.71 0.87", "98 (In3Zn) 1.98 2.27 -1.48 -1.42 -1.51 -1.46 0.74", "99 (Ga2Zn) 1.81 2.00 6.02 5.61 6.23 6.03 0.49", "100 (GaZn2) 1.82 1.90 5.05 4.79 5.21 5.05 0.21", "101 (In2Ga2) 1.87 2.48 2.70 2.54 2.83 2.70 0.57", "102 (In3) 2.06 2.11 5.79 5.36 6.04 5.78 0.05", "103 (In2Ga) 1.85 2.11 -4.26 -4.03 -4.43 -4.26 0.85", "104 (In2Zn) 1.93 2.20 5.60 5.21 5.84 5.59 0.64", "105 (InGa2Zn) 1.91 2.21 2.98 2.90 2.97 2.98 0.26", "106 (In2Ga) 1.80 2.15 5.56 5.08 5.82 5.57 0.87", "107 (GaZn3) 1.86 2.14 -2.44 -2.31 -2.55 -2.46 0.51", "108 (In2GaZn) 1.99 2.20 -2.52 -2.35 -2.72 -2.52 0.35", "109 (In2Ga2) 1.91 2.33 -1.58 -1.55 -1.56 -1.58 0.68", "110 (In2Ga) 1.79 2.20 5.58 5.25 5.79 5.58 0.26", "111 (InGa2) 1.86 2.30 4.88 4.62 5.10 4.90 0.33", "112 (In2Zn2) 1.94 2.15 1.39 1.35 1.42 1.38 0.98", "113 (InGa2) 1.87 2.13 6.96 6.50 7.21 6.97 0.12", "114 (In2GaZn) 1.86 2.26 -1.71 -1.64 -1.79 -1.73 0.88", "115 (Ga3) 1.86 1.94 4.89 4.65 5.04 4.90 0.13", "116 (Ga3) 1.83 1.88 5.31 4.99 5.51 5.33 0.50", "117 (InGa2) 1.83 2.06 5.73 5.33 5.95 5.76 0.57", "118 (InGa2Zn) 1.85 2.24 2.85 2.73 2.91 2.85 0.97", "119 (InGaZn2) 1.90 2.16 -1.76 -1.60 -1.93 -1.79 0.20", "120 (InGa3) 1.87 2.16 2.66 2.49 2.79 2.66 0.46", "121 (InGa2) 1.80 2.10 3.81 3.53 3.97 3.82 0.46", "122 (Ga2Zn) 1.82 2.07 5.56 5.21 5.76 5.58 0.85", "123 (GaZn3) 1.88 2.08 -2.49 -2.49 -2.54 -2.50 0.45", "124 (InZn2) 1.90 2.05 3.89 3.48 4.11 3.88 0.30", "125 (Ga3Zn) 1.92 2.21 3.75 3.61 3.85 3.76 0.24", "126 (InGa2) 1.81 2.13 5.33 4.94 5.55 5.35 0.90", "127 (In2Ga) 1.81 2.12 4.25 3.91 4.47 4.25 0.80", "128 (Ga2Zn) 1.82 2.01 4.89 4.62 5.06 4.91 0.46", "129 (InGa2) 1.82 2.26 5.61 5.19 5.85 5.62 0.46", "130 (Ga3Zn) 1.92 2.06 2.91 2.81 2.97 2.93 0.31", "131 (InGa2Zn) 1.83 2.30 2.28 2.13 2.39 2.28 0.34", "132 (InGa2Zn) 1.84 2.30 3.70 3.52 3.83 3.70 0.93", "133 (InGaZn) 1.85 2.15 5.83 5.43 6.03 5.84 0.23", "134 (InGa2Zn) 1.85 2.44 -3.27 -3.10 -3.41 -3.30 0.95", "135 (In2Ga2) 1.84 2.28 -1.85 -1.75 -1.95 -1.87 0.86", "136 (Ga3) 1.88 1.98 5.00 4.67 5.18 5.01 0.79", "137 (Ga2Zn2) 1.81 2.33 2.84 2.78 2.92 2.86 0.50", "138 (Ga3) 1.87 1.96 4.32 4.07 4.48 4.34 0.24", "139 (Ga3) 1.85 1.91 4.42 4.12 4.60 4.44 0.61", "140 (Ga3) 1.80 1.91 5.29 4.82 5.55 5.31 0.33", "141 (InGaZn) 1.81 2.08 4.96 4.57 5.17 4.97 0.40", "142 (InGa2) 1.90 2.17 5.00 4.63 5.23 5.00 0.20", "143 (Ga3Zn) 1.84 2.31 -3.34 -3.17 -3.47 -3.35 0.81", "144 (InGaZn) 1.83 2.07 4.40 4.09 4.63 4.40 0.73", "145 (InGaZn2) 1.89 2.11 1.65 1.58 1.72 1.65 0.89", "146 (GaZn2) 1.84 1.95 5.72 5.26 5.89 5.72 0.35", "147 (Ga2Zn) 1.91 1.92 3.01 2.82 3.13 3.02 0.50", "148 (InGaZn2) 1.94 2.35 -2.48 -2.36 -2.65 -2.47 0.81", "149 (InGaZn) 1.86 2.15 5.76 5.43 5.94 5.78 0.05", "150 (InGaZn) 1.92 2.16 5.25 4.96 5.43 5.26 0.51", "151 (Ga2Zn2) 1.88 2.03 -1.97 1.86 -2.10 -1.99 0.96", "152 (InGaZn2) 1.89 2.20 -2.70 -2.61 -2.81 -2.71 0.61", "153 (In2Ga) 1.83 2.09 5.21 4.74 5.50 5.21 0.28", "154 (InGa3) 1.92 2.26 2.04 1.95 2.10 2.03 0.80", "155 (Ga2Zn) 1.85 1.96 4.70 4.33 4.92 4.71 0.45", "156 (InGa2) 1.85 2.14 6.15 5.66 6.44 6.17 0.36", "157 (Ga3) 1.84 2.02 3.39 3.21 3.51 3.40 0.94", "158 (InGaZn2) 1.91 2.25 1.99 1.92 2.07 2.00 0.45", "159 (InGa2Zn) 1.91 2.28 2.20 2.07 2.29 2.20 0.66", "160 (Ga2Zn2) 1.84 2.44 3.95 3.74 4.10 3.97 0.73", "161 (Ga2Zn) 1.90 1.96 -5.31 -5.08 -5.51 -5.32 0.65", "162 (In3Ga) 1.92 2.28 -2.66 -2.54 -2.74 -2.64 0.57", "163 (InGa3) 1.85 2.61 4.39 4.19 4.52 4.40 0.20", "164 (InGaZn) 1.81 2.12 5.14 4.87 5.27 5.15 0.48", "165 (InGaZn2) 1.86 2.49 -4.13 -3.93 -4.34 -4.14 0.37", "166 (InGa2) 1.86 2.19 4.78 4.46 4.99 4.79 0.54", "167 (InGa2Zn) 1.96 2.17 1.73 1.68 1.76 1.74 0.18", "168 (In2Ga) 1.83 2.11 6.31 5.94 6.54 6.31 0.32", "169 (InGaZn2) 1.96 2.17 3.63 3.46 3.76 3.62 0.79", "170 (In3) 2.07 2.12 4.99 4.55 5.32 4.99 0.81"], "mean_size_of_C_Q_MHz": {"all": {"r²SCAN": 3.98, "LAK": 3.74, "HSE06": 4.15, "semicore r²SCAN": 3.99}, "the 57 with 3 metals": {"r²SCAN": 4.99, "LAK": 4.65, "HSE06": 5.19, "semicore r²SCAN": 5.0}, "the 42 with 4 metals": {"r²SCAN": 2.62, "LAK": 2.5, "HSE06": 2.73, "semicore r²SCAN": 2.63}}}, "run_times": ["r²SCAN ground state, with core levels and field gradients, in VASP (171 atoms): 694 s on 16 vCPUs (AMD EPYC).", "LAK ground state, with core levels and field gradients, in VASP (171 atoms): 845 s on 16 vCPUs (AMD EPYC).", "HSE06 ground state, with core levels and field gradients, in VASP (171 atoms): 4,499 s on 16 vCPUs (AMD EPYC).", "semicore r²SCAN ground state, with core levels and field gradients, in VASP (171 atoms): 3,332 s on 16 vCPUs (AMD EPYC)."]}